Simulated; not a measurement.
{"series": "The resistivity of foreign atoms between the sites of Ni2Si", "what_changes": "the foreign element", "about": "These values are gathered from the members' own records, and the series may have further members that aren't given here. A pair of members is compared in the methods that have both. The methods disagree on it if two put it in opposite orders, each by more than any stated margin, and it's otherwise too close to tell if one is within that margin. Signs are counted likewise. A percentage is null where the mean size is within the margin. Agreement between methods doesn't show that they're right.", "quantities": [{"quantity": "the added resistivity in the dilute limit, in µΩ·cm per at.%, as a mean over directions", "methods_and_checks": ["The cold residual resistivity of a lone relaxed defect, by plane-wave PAW DFT, with no spin–orbit coupling. This method passed its lab check on elemental metals. The main method differed from the measured residual resistivities of 67 solutes and vacancies, in 12 elemental metals, by 30% on average, where our limit for passing is 35%. The 6 vacancies were off by a factor of 1.6 on average (5 too high), and the 12 solutes in cobalt by a factor of 1.6 on average (11 too low). The worst was a magnetic solute, too low by a factor of 4.9 in r²SCAN, but within a quarter in three other functionals. The main method differed from 6 less certain values, among them Ru's only two, by a factor of 2.3 on average. We found no measurement for Rh, Ir or a compound."], "members": [{"member": "H", "r²SCAN": 1.3, "PBEsol": 1.26, "RPBE": 1.29, "LAK": 1.4}, {"member": "B", "r²SCAN": 27.7, "PBEsol": 27.6, "RPBE": 27.7, "LAK": 28.8}, {"member": "C", "r²SCAN": 17.8, "PBEsol": 18.1, "RPBE": 18.5, "LAK": 18.2}, {"member": "O", "r²SCAN": 23.3, "PBEsol": 23.3, "RPBE": 23.7, "LAK": 23.9}, {"member": "F", "r²SCAN": 23.7, "PBEsol": 23.3, "RPBE": 23.5, "LAK": 24.6}, {"member": "P as an extra atom that has pushed Si off its site", "note": "The small cell's value is 19% higher, so the large one's may not have converged. A host atom has moved 3.07 Å from its site, so the method is less reliable for it. Even the large cell's outer half moves by 0.04 Å (rms), where under 0.01 is usual, so the defect's resistivity and energy may depend on the cell.", "r²SCAN": 32.7, "PBEsol": 32.7, "RPBE": 33.3, "LAK": 34.0}, {"member": "Cl", "r²SCAN": 34.2, "PBEsol": 34.1, "RPBE": 34.4, "LAK": 35.6}], "agreement": {"margin": 0.1, "all methods": {"on_each_member's_sign": {"agree": 7, "disagree": 0}, "on_each_pair's_order": {"agree": 20, "disagree": 1}}, "PBEsol against r²SCAN": {"on_each_member's_sign": {"agree": 7, "disagree": 0}, "on_each_pair's_order": {"agree": 20, "disagree": 0, "too_close_to_tell": 1}, "mean_difference": -0.0486, "mean_absolute_difference_as_percent_of_the_mean_size": 0.6, "mean_absolute_difference_in_changes_between_members_as_percent_of_their_mean_size": 1.8}, "RPBE against r²SCAN": {"on_each_member's_sign": {"agree": 7, "disagree": 0}, "on_each_pair's_order": {"agree": 20, "disagree": 1}, "mean_difference": 0.241, "mean_absolute_difference_as_percent_of_the_mean_size": 1.3, "mean_absolute_difference_in_changes_between_members_as_percent_of_their_mean_size": 3.3}, "LAK against r²SCAN": {"on_each_member's_sign": {"agree": 7, "disagree": 0}, "on_each_pair's_order": {"agree": 21, "disagree": 0}, "mean_difference": 0.829, "mean_absolute_difference_as_percent_of_the_mean_size": 3.6, "mean_absolute_difference_in_changes_between_members_as_percent_of_their_mean_size": 4.7}}}]}